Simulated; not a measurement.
{"formula": "Ca3Al2Ge2", "space_group": "C2/m", "property": "optical response and colour of a metal", "method": {"name": "r²SCAN", "program": "dft", "known_error": "In our tests on 21 metals, its reflectance near 633 nm missed the measured one by 4 percentage points in the median, but by 19 to 28 in copper, TiN and AuAl₂, and in an earlier test by 38 in VN."}, "notes": ["The spectrum is that of independent particles, without local fields or spin–orbit coupling. The free electrons' damping isn't calculated, but taken as 0.1 eV. The transitions between bands are smeared by 0.1 eV, and their lifetimes, which would smooth peaks and dips, are left out.", "A reflectance is a flat surface's at normal incidence, and the colour is that of its mirror reflection in daylight. They and ε are means over polarisations. The film is free-standing and has that mean ε, and the sunlight is AM1.5G. The sphere is far smaller than the wavelength, and a value for a range is a mean over photon energy. The dip is the lowest clear local minimum from 390 to 750 nm, and its place is only rough.", "The lowest plasmon is taken as the first energy at which ε₁ rises through zero with an ε₂ under 2, or under 5 if that zero is sharp. The strongest peak of energy loss can lie far higher. Over 8 eV ε₁ often grazes zero, so the plasmon can be many eV wide, and another zero could have counted. Its energy hasn't been tested against measurement."], "caution": "The crystal's structure or ground state is in some doubt; see the notes after the results.", "structure": {"cell": {"a": 11.106, "b": 4.465, "c": 7.791, "beta": 114.75}, "sites": [["Ca", "2a", 0, 0, 0], ["Ca", "4i", 0.1762, 0, 0.6224], ["Al", "4i", 0.3102, 0, 0.0692], ["Ge", "4i", 0.4696, 0, 0.652]], "relaxed_in": "r²SCAN", "starting_structure": "a calculated one from the Alexandria database"}, "values": {"unscreened_plasma_energy_of_free_electrons_eV": 3.05, "least_unscreened_plasma_energy_over_polarisations_eV": 2.08, "polarisation_of_plasmon_and_onset": "in the direction in which the crystal conducts best", "lowest_plasmon_eV": 12.86, "interband_onset_eV": null, "reflectance_percent": {"450 nm": 45, "550 nm": 42, "633 nm": 47, "650 nm": 48}, "permittivity_at_633_nm": {"ε1": 2.9, "ε2": 15}, "dip_in_reflectance": {"wavelength_nm": 570, "reflectance_percent": 42}, "interband_ε2": {"0.5 eV": 7.3, "0.75 eV": 10, "1 eV": 14, "1.25 eV": 13, "1.5 eV": 17, "2 eV": 14, "3 eV": 13, "5 eV": 6.2}, "colour_CIELAB": {"L*": 72, "a*": 2, "b*": -2, "C*": 3}, "sunlight_absorbed_by_an_opaque_piece_percent": 54, "daylight_through_a_10_nm_film_percent": 32, "width_of_hyperbolic_range_eV": 0.26, "absorption_of_a_small_sphere_in_water_um2_per_um3": {"400 to 700 nm": 15, "700 to 1350 nm": 5.9}, "mean_interband_ε2_from_800_to_2500_nm": 13}, "ground_state": {"method": "r²SCAN", "program": "dft", "energy_above_hull_meV_per_atom": 85, "magnetic_order": "none"}, "notes_on_the_results": {"notes": ["The free electrons' plasma energy is 3.05 eV (3.8 along b, 3.0 at 13° from c and 2.1 at 11° from a). The plasmon is given for light polarised in the direction in which the crystal conducts best. That polarisation's ε₁ first rises through zero at 1.12 eV, but with an ε₂ of 6.2 that is too damped to count as a plasmon. The lowest zero that is sharp, or has little loss, is the plasmon at 12.86 eV.", "Up to 8 eV, the mean ε₂ of the transitions between bands has local peaks of 19 at 1.6 eV and 15 at 2.5 eV. For light polarised in the direction in which the crystal conducts best, the ε₂ of the transitions between bands is already over 1 at 0.3 eV, the lowest energy that is looked at, so no onset is given. A clear window, in which it stays under 1 just above the plasmon, is looked for only where the plasmon lies under 5 eV.", "At 633 nm, by axis, ε is −3.1 + 18i along c, 1.1 + 12i along b and 11 + 14i perpendicular to the bc plane. Depending on the polarisation, the reflectance runs from 42 to 55%, a contrast of 13 points.", "The absorption of a small sphere of it in water has no strong, clear peak between 0.5 and 5 eV, but rises to 82 μm² per μm³ by 5 eV. The sphere's plasmon needs ε₁ near −3.5 and a small ε₂.", "From 0.54 eV to 0.80 eV the crystal is hyperbolic: ε₁ is negative for one polarisation and positive for another, and in both larger in size than ε₂. The loss matters least at 0.62 eV, where ε is −23 + 14i along b and 12 + 7.1i at 6° from a. Its lower end is set by the positive ε₁, and just beyond it ε is 7.3 + 7.5i at 7° from a. Its upper end is set by the negative ε₁, and just beyond it ε is −9.8 + 10i along b.", "The remaining notes are on the crystal's structure and ground state.", "The crystal lies 85 meV per atom above another structure of this formula, one from the Materials Project in space group Immm."]}, "run_times": {"this_property": ["r²SCAN single point with independent-particle optics (7 atoms, 400 k-points, 200-point k-mesh for the optics, 97 bands, k·p interpolation between the k-points): 85 s on 4 vCPUs (Intel Xeon)."]}}